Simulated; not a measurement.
{"formula": "Rb2NaRhH6", "space_group": "P-3m1", "property": "spin–orbit splittings at the band edges", "method": {"name": "r²SCAN with spin–orbit coupling", "program": "dft", "known_error": "In our tests on 11 semiconductors with no atom heavier than tellurium, r²SCAN's split-off energies were typically 5% under the measured ones (in Carrier and Wei, arXiv:cond-mat/0403409), while its gaps are usually too narrow, and its spin splittings have had only one test against measurement (Sakano et al., arXiv:1205.3005)."}, "notes": ["The bands, and so the gap, were made self-consistent with spin–orbit coupling, with no atom moved.", "The crystal has an inversion, which with time reversal keeps every level twofold, so no band's spins are split.", "The remaining notes are on the crystal's structure and ground state.", "The gap in r²SCAN is typically 20 to 30% too narrow, by our tests."], "values": {"r²SCAN_gap_without_the_coupling_eV": 3.32, "r²SCAN_gap_with_the_coupling_eV": 3.22, "valence_top_at": "A", "conduction_bottom_at": "L", "valence_spin_splitting_meV": 0, "valence_spin_splitting_coefficient_α_eV_Å": 0, "conduction_spin_splitting_meV": 0, "conduction_spin_splitting_coefficient_α_eV_Å": 0}, "structure": {"cell": {"a": 6.067, "c": 5.594}, "sites": [["Rb", "2d", "1/3", "2/3", 0.3229], ["Na", "1a", 0, 0, 0], ["Rh", "1b", 0, 0, 0.5], ["H", "6i", 0.1309, 0.8691, 0.6708]], "relaxed_in": "r²SCAN", "starting_structure": "a calculated one from the Alexandria database"}, "ground_state": {"method": "r²SCAN", "program": "dft", "energy_above_hull_meV_per_atom": 0, "magnetic_order": "none"}, "notes_on_the_results": {"notes": ["Without the coupling, the valence edge at Γ has three levels within 255 meV. With it, the second pair of levels there lies 168 meV lower than the first, and the third 378 meV lower. The closest fit to one threefold level has a split-off energy of 209 meV, with the reverse of the coupling's sign in p orbitals. That doesn't count as a value, since unrelated levels can fit an energy so far under their spread by chance.", "Without the coupling, the conduction edge isn't a threefold level that lies clear of the other bands, so it gets no split-off energy."]}, "run_times": {"this_property": ["r²SCAN+SOC single point with band energies (10 atoms, 4×4×4 k-mesh, with a search for the band edges over many further k-points): 6 s on 16 vCPUs (AMD EPYC)."]}}